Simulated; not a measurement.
{"formula": "RbBa2CrBr8", "space_group": "P2/m", "property": "Bader charges", "method": {"name": "r²SCAN+U+rVV10 (U = 1 eV on Cr), with Bader's analysis of the density", "program": "our DFT code", "known_error": "In our tests on over 100 crystals, our DFT code's and VASP's mean charges of an element differed by 0.01 e in the median, and by about 0.3 e at most, in perchlorates, where our DFT code's match a calculation with all the electrons."}, "notes": ["Sites are numbered by element in the order of the structure's list, and are given only where an element's atoms differ by 0.05 e or more.", "A Bader charge is not an oxidation state: in a salt it's usually smaller, and in an alloy it also counts how the atoms share the space.", "Our own script averages the atoms' charges, and gives any maximum of the density on a bond between two like atoms of a non-metal or metalloid to those atoms.", "The remaining notes are on the crystal's structure and ground state.", "In our tests on five chlorides and bromides, the gap in r²SCAN with a U was up to 1.5 eV too narrow.", "r²SCAN+U+rVV10 can choose the wrong magnetic order, or give one to a crystal that really has none."], "structure": {"cell": {"a": 7.246, "b": 6.939, "c": 9.085, "beta": 113.18}, "sites": [["Rb", "1a", 0, 0, 0], ["Ba", "2n", 0.4461, 0.5, 0.7232], ["Cr", "1g", 0.5, 0, 0.5], ["Br", "2m", 0.4505, 0, 0.7637], ["Br", "2n", 0.2036, 0.5, 0.9382], ["Br", "4o", 0.2299, 0.2487, 0.3866]], "relaxed_in": "r²SCAN+U+rVV10 (U = 1 eV on Cr)", "starting_structure": "a calculated one from the Alexandria database"}, "values": {"mean_charges_e": {"Rb": 0.89, "Ba": 1.56, "Cr": 1.48, "Br": -0.68}, "charges_of_unlike_sites_e": {"Br1": -0.67, "Br2": -0.77, "Br3": -0.65}, "mean_basin_volumes_Å3": {"Rb": 31.4, "Ba": 27.6, "Cr": 10.1, "Br": 39.5}}, "ground_state": {"method": "r²SCAN+U+rVV10", "program": "our DFT code", "energy_above_hull_meV_per_atom": 62, "magnetic_order": "antiferromagnetic"}, "notes_on_the_results": {"notes": ["The remaining notes are on the crystal's structure and ground state.", "The crystal's relaxation began in space group P-1 with 12 atoms in the primitive cell, and ended within 0.03 Å of the higher symmetry of space group P2/m."]}, "run_times": {"this_property": ["Our DFT code, r²SCAN+U+rVV10 single point with Bader charges (24 atoms, 48 k-points, spin-polarised): 76 s on 16 vCPUs (Intel Xeon)."]}}